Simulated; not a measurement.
{"material": "amorphous Al₂Zr₂O₇ on 4H-SiC", "family": "amorphous insulators on GaN and silicon carbide", "design": {"channel": "4H-SiC", "host": "Al", "guest": "Zr", "share": 0.5, "nitrogen": 0}, "what": "one periodic stack of amorphous Al₂Zr₂O₇ and 4H-SiC(0001), with two interfaces", "formula": "Al18Zr18C120H24O75Si120", "method": "Quenched from the melt with the learned potential PET-MAD, and partly relaxed in r²SCAN with the channel's inner planes held. The barriers use this stack's line-up, HSE06 edges for the channel, and dielectric-dependent PBE0 edges for the vibrating glass. The channel is two mirrored halves, whose backs are capped with hydrogen and face each other across a gap.", "check_against_measurements": {"summary": "Barriers for holes were compared with 18 photoemission values from three groups, mostly of simple oxides on GaN. A change of insulator within one group's values was 0.63 eV off, against 1.03 eV for predicting no change, but among the metal oxides alone it was hardly better than predicting no change. Barriers for electrons failed the same check (1.6 eV off, no better than no change), and oxynitrides, the interface's own dipole and the other properties are unchecked.", "properties": {"barrier for holes": {"bar": "missed, with an error in a change of 0.63 eV, where 0.5 was allowed and predicting no change gives 1.03", "least_change_taken_as_resolved": "0.65 eV"}}, "failed": {"barrier for electrons": "an error in a change of 1.63 eV, against a bar of 0.50 and 1.60 for predicting no change"}}, "known_limit": "Against 12 measured cases on GaN and SiC, ten of this method's conduction edges were within about 0.8 eV, as often high as low. MgO's was about 3 eV too low, and that of an oxide of Al and Ti 1.5 eV too high. So a change in the barrier for electrons between insulators was no better than predicting none.", "caveats": ["By our own rule, a cell is partly crystallised if its cations' strongest Bragg peak is over half a perfect crystal's. Glassy ones have 0.15 to 0.4 of it, and some lie between.", "The hybrid's gaps of these glasses can miss those of real films by about 2 eV either way. Silica's is 9.9 eV against a measured 8.9 (Afanas'ev and Stesmans, 2000), and MgO's barriers on GaN are 2.3 eV for holes and 0.1 for electrons, against a measured 1.2 and 2.8 (Supardan and colleagues, 2019)."], "against_photoemission": "This very pair wasn't compared. In the check's Al₂O₃ on 4H-SiC, the insulator's conduction edge over the channel's valence edge is 0.82 eV below one group's measured value, and the barrier for holes is 0.71 eV above one group's measured value. In the check's Al₂Hf₂O₇ on 4H-SiC, the insulator's conduction edge over the channel's valence edge is 0.24 eV below one group's measured value, and the barrier for holes is 1.01 eV above one group's measured value. This design may miss by another amount.", "quench_ps": 13.8, "partly_crystallised": false, "strongest_bragg_peak_of_the_cations": 0.363, "barriers_ev": {"electrons": 0.516, "holes": 2.682}, "r2scan_gap_at_one_k_point_ev": 2.447, "largest_force_left_ev_angstrom": 0.119, "structure_from_learned_potential": {"lattice_angstrom": [[9.228, 5.328, 0.0], [-9.228, 5.328, 0.0], [0.0, 0.0, 42.931]], "sites_fractional": [["Si", 0.0004, 0.5054, 0.6384], ["Si", 0.1669, 0.837, 0.6381], ["Si", 0.002, 0.0032, 0.6409], ["Si", 0.1595, 0.3321, 0.6378], ["Si", 0.3339, 0.6685, 0.6385], ["Si", 0.3318, 0.1743, 0.6394], ["Si", 0.5012, 0.5039, 0.6393], ["Si", 0.6659, 0.8366, 0.6387], ["Si", 0.4975, 0.0019, 0.6365], ["Si", 0.6607, 0.3342, 0.6386], ["Si", 0.8328, 0.6712, 0.6403], ["Si", 0.8311, 0.1733, 0.6381], ["C", 0.1677, 0.6707, 0.6238], ["C", 0.3314, 0.005, 0.6241], ["C", 0.1644, 0.1676, 0.6239], ["C", 0.3317, 0.5004, 0.6249], ["C", 0.4992, 0.8354, 0.6233], ["C", 0.4978, 0.3371, 0.6235], ["C", 0.667, 0.6699, 0.6242], ["C", 0.8347, 0.0048, 0.6255], ["C", 0.6639, 0.169, 0.6233], ["C", 0.8307, 0.5028, 0.6252], ["C", 0.9992, 0.8358, 0.6248], ["C", 0.9972, 0.3375, 0.6228], ["Si", 0.1669, 0.6673, 0.5798], ["Si", 0.3327, 0.0011, 0.5798], ["Si", 0.1661, 0.1664, 0.58], ["Si", 0.3332, 0.4999, 0.5802], ["Si", 0.4999, 0.8334, 0.5796], ["Si", 0.4994, 0.334, 0.5798], ["Si", 0.6669, 0.6669, 0.5801], ["Si", 0.8341, 0.001, 0.5805], ["Si", 0.6663, 0.1673, 0.5795], ["Si", 0.8326, 0.5006, 0.5804], ["Si", 0.9996, 0.8338, 0.5803], ["Si", 0.9994, 0.3339, 0.5794], ["C", 0.1667, 0.5, 0.5652], ["C", 0.3333, 0.8333, 0.5652], ["C", 0.1667, 1.0, 0.5652], ["C", 0.3333, 0.3333, 0.5652], ["C", 0.5, 0.6667, 0.5652], ["C", 0.5, 0.1667, 0.5652], ["C", 0.6667, 0.5, 0.5652], ["C", 0.8333, 0.8333, 0.5652], ["C", 0.6667, 1.0, 0.5652], ["C", 0.8333, 0.3333, 0.5652], ["C", 0.0, 0.6667, 0.5652], ["C", 0.0, 0.1667, 0.5652], ["Si", 0.1667, 0.5, 0.521], ["Si", 0.3333, 0.8333, 0.521], ["Si", 0.1667, 1.0, 0.521], ["Si", 0.3333, 0.3333, 0.521], ["Si", 0.5, 0.6667, 0.521], ["Si", 0.5, 0.1667, 0.521], ["Si", 0.6667, 0.5, 0.521], ["Si", 0.8333, 0.8333, 0.521], ["Si", 0.6667, 1.0, 0.521], ["Si", 0.8333, 0.3333, 0.521], ["Si", 0.0, 0.6667, 0.521], ["Si", 0.0, 0.1667, 0.521], ["C", 0.1667, 0.6667, 0.5063], ["C", 0.3333, 0.0, 0.5063], ["C", 0.1667, 0.1667, 0.5063], ["C", 0.3333, 0.5, 0.5063], ["C", 0.5, 0.8333, 0.5063], ["C", 0.5, 0.3333, 0.5063], ["C", 0.6667, 0.6667, 0.5063], ["C", 0.8333, 0.0, 0.5063], ["C", 0.6667, 0.1667, 0.5063], ["C", 0.8333, 0.5, 0.5063], ["C", 0.0, 0.8333, 0.5063], ["C", 0.0, 0.3333, 0.5063], ["Si", 0.1667, 0.6667, 0.4624], ["Si", 0.3333, 0.0, 0.4624], ["Si", 0.1667, 0.1667, 0.4624], ["Si", 0.3333, 0.5, 0.4624], ["Si", 0.5, 0.8333, 0.4624], ["Si", 0.5, 0.3333, 0.4624], ["Si", 0.6667, 0.6667, 0.4624], ["Si", 0.8333, 0.0, 0.4624], ["Si", 0.6667, 0.1667, 0.4624], ["Si", 0.8333, 0.5, 0.4624], ["Si", 0.0, 0.8333, 0.4624], ["Si", 0.0, 0.3333, 0.4624], ["C", 1.0, 0.5, 0.4479], ["C", 0.1667, 0.8333, 0.4479], ["C", 0.0, 0.0, 0.4479], ["C", 0.1667, 0.3333, 0.4479], ["C", 0.3333, 0.6667, 0.4479], ["C", 0.3333, 0.1667, 0.4479], ["C", 0.5, 0.5, 0.4479], ["C", 0.6667, 0.8333, 0.4479], ["C", 0.5, 1.0, 0.4479], ["C", 0.6667, 0.3333, 0.4479], ["C", 0.8333, 0.6667, 0.4479], ["C", 0.8333, 0.1667, 0.4479], ["Si", 1.0, 0.5, 0.4037], ["Si", 0.1667, 0.8333, 0.4037], ["Si", 0.0, 0.0, 0.4037], ["Si", 0.1667, 0.3333, 0.4037], ["Si", 0.3333, 0.6667, 0.4037], ["Si", 0.3333, 0.1667, 0.4037], ["Si", 0.5, 0.5, 0.4037], ["Si", 0.6667, 0.8333, 0.4037], ["Si", 0.5, 1.0, 0.4037], ["Si", 0.6667, 0.3333, 0.4037], ["Si", 0.8333, 0.6667, 0.4037], ["Si", 0.8333, 0.1667, 0.4037], ["C", 0.1667, 0.6667, 0.389], ["C", 0.3333, 0.0, 0.389], ["C", 0.1667, 0.1667, 0.389], ["C", 0.3333, 0.5, 0.389], ["C", 0.5, 0.8333, 0.389], ["C", 0.5, 0.3333, 0.389], ["C", 0.6667, 0.6667, 0.389], ["C", 0.8333, 0.0, 0.389], ["C", 0.6667, 0.1667, 0.389], ["C", 0.8333, 0.5, 0.389], ["C", 0.0, 0.8333, 0.389], ["C", 0.0, 0.3333, 0.389], ["H", 0.1667, 0.6667, 0.3641], ["H", 0.3333, 0.0, 0.3641], ["H", 0.1667, 0.1667, 0.3641], ["H", 0.3333, 0.5, 0.3641], ["H", 0.5, 0.8333, 0.3641], ["H", 0.5, 0.3333, 0.3641], ["H", 0.6667, 0.6667, 0.3641], ["H", 0.8333, 0.0, 0.3641], ["H", 0.6667, 0.1667, 0.3641], ["H", 0.8333, 0.5, 0.3641], ["H", 0.0, 0.8333, 0.3641], ["H", 0.0, 0.3333, 0.3641], ["Si", 0.0017, 0.4971, 0.0017], ["Si", 0.1635, 0.8343, 0.002], ["Si", 0.9953, 0.9972, 0.0018], ["Si", 0.1642, 0.3327, 0.0004], ["Si", 0.3357, 0.6665, 0.9996], ["Si", 0.3289, 0.1671, 0.9997], ["Si", 0.4972, 0.5012, 0.9982], ["Si", 0.6676, 0.8314, 0.9999], ["Si", 0.4968, 0.9981, 0.9997], ["Si", 0.6717, 0.3322, 0.9982], ["Si", 0.8355, 0.6612, 0.9988], ["Si", 0.8309, 0.1608, 0.9992], ["C", 0.169, 0.6683, 0.0144], ["C", 0.3327, 0.0019, 0.0146], ["C", 0.1642, 0.1652, 0.0152], ["C", 0.3323, 0.5, 0.0148], ["C", 0.5003, 0.8333, 0.0142], ["C", 0.5008, 0.3333, 0.0118], ["C", 0.667, 0.6635, 0.0133], ["C", 0.8313, 0.9978, 0.0155], ["C", 0.6648, 0.1639, 0.0137], ["C", 0.8332, 0.4965, 0.0151], ["C", 0.9966, 0.8309, 0.0153], ["C", 0.9968, 0.3283, 0.0149], ["Si", 0.1675, 0.667, 0.0587], ["Si", 0.3336, 0.0008, 0.0587], ["Si", 0.1663, 0.1665, 0.0589], ["Si", 0.3334, 0.5004, 0.0585], ["Si", 0.5001, 0.8334, 0.0584], ["Si", 0.5005, 0.3336, 0.0576], ["Si", 0.6667, 0.6658, 0.0579], ["Si", 0.833, 0.9998, 0.059], ["Si", 0.6665, 0.1664, 0.0581], ["Si", 0.8326, 0.4991, 0.0586], ["Si", 0.9988, 0.8325, 0.059], ["Si", 0.9991, 0.3319, 0.0587], ["C", 0.1667, 0.5, 0.0732], ["C", 0.3333, 0.8333, 0.0732], ["C", 0.1667, 1.0, 0.0732], ["C", 0.3333, 0.3333, 0.0732], ["C", 0.5, 0.6667, 0.0732], ["C", 0.5, 0.1667, 0.0732], ["C", 0.6667, 0.5, 0.0732], ["C", 0.8333, 0.8333, 0.0732], ["C", 0.6667, 1.0, 0.0732], ["C", 0.8333, 0.3333, 0.0732], ["C", 0.0, 0.6667, 0.0732], ["C", 0.0, 0.1667, 0.0732], ["Si", 0.1667, 0.5, 0.1173], ["Si", 0.3333, 0.8333, 0.1173], ["Si", 0.1667, 1.0, 0.1173], ["Si", 0.3333, 0.3333, 0.1173], ["Si", 0.5, 0.6667, 0.1173], ["Si", 0.5, 0.1667, 0.1173], ["Si", 0.6667, 0.5, 0.1173], ["Si", 0.8333, 0.8333, 0.1173], ["Si", 0.6667, 1.0, 0.1173], ["Si", 0.8333, 0.3333, 0.1173], ["Si", 0.0, 0.6667, 0.1173], ["Si", 0.0, 0.1667, 0.1173], ["C", 0.1667, 0.6667, 0.132], ["C", 0.3333, 0.0, 0.132], ["C", 0.1667, 0.1667, 0.132], ["C", 0.3333, 0.5, 0.132], ["C", 0.5, 0.8333, 0.132], ["C", 0.5, 0.3333, 0.132], ["C", 0.6667, 0.6667, 0.132], ["C", 0.8333, 0.0, 0.132], ["C", 0.6667, 0.1667, 0.132], ["C", 0.8333, 0.5, 0.132], ["C", 0.0, 0.8333, 0.132], ["C", 0.0, 0.3333, 0.132], ["Si", 0.1667, 0.6667, 0.176], ["Si", 0.3333, 0.0, 0.176], ["Si", 0.1667, 0.1667, 0.176], ["Si", 0.3333, 0.5, 0.176], ["Si", 0.5, 0.8333, 0.176], ["Si", 0.5, 0.3333, 0.176], ["Si", 0.6667, 0.6667, 0.176], ["Si", 0.8333, 0.0, 0.176], ["Si", 0.6667, 0.1667, 0.176], ["Si", 0.8333, 0.5, 0.176], ["Si", 0.0, 0.8333, 0.176], ["Si", 0.0, 0.3333, 0.176], ["C", 1.0, 0.5, 0.1905], ["C", 0.1667, 0.8333, 0.1905], ["C", 0.0, 0.0, 0.1905], ["C", 0.1667, 0.3333, 0.1905], ["C", 0.3333, 0.6667, 0.1905], ["C", 0.3333, 0.1667, 0.1905], ["C", 0.5, 0.5, 0.1905], ["C", 0.6667, 0.8333, 0.1905], ["C", 0.5, 1.0, 0.1905], ["C", 0.6667, 0.3333, 0.1905], ["C", 0.8333, 0.6667, 0.1905], ["C", 0.8333, 0.1667, 0.1905], ["Si", 1.0, 0.5, 0.2346], ["Si", 0.1667, 0.8333, 0.2346], ["Si", 0.0, 0.0, 0.2346], ["Si", 0.1667, 0.3333, 0.2346], ["Si", 0.3333, 0.6667, 0.2346], ["Si", 0.3333, 0.1667, 0.2346], ["Si", 0.5, 0.5, 0.2346], ["Si", 0.6667, 0.8333, 0.2346], ["Si", 0.5, 1.0, 0.2346], ["Si", 0.6667, 0.3333, 0.2346], ["Si", 0.8333, 0.6667, 0.2346], ["Si", 0.8333, 0.1667, 0.2346], ["C", 0.1667, 0.6667, 0.2493], ["C", 0.3333, 0.0, 0.2493], ["C", 0.1667, 0.1667, 0.2493], ["C", 0.3333, 0.5, 0.2493], ["C", 0.5, 0.8333, 0.2493], ["C", 0.5, 0.3333, 0.2493], ["C", 0.6667, 0.6667, 0.2493], ["C", 0.8333, 0.0, 0.2493], ["C", 0.6667, 0.1667, 0.2493], ["C", 0.8333, 0.5, 0.2493], ["C", 0.0, 0.8333, 0.2493], ["C", 0.0, 0.3333, 0.2493], ["H", 0.1667, 0.6667, 0.2742], ["H", 0.3333, 0.0, 0.2742], ["H", 0.1667, 0.1667, 0.2742], ["H", 0.3333, 0.5, 0.2742], ["H", 0.5, 0.8333, 0.2742], ["H", 0.5, 0.3333, 0.2742], ["H", 0.6667, 0.6667, 0.2742], ["H", 0.8333, 0.0, 0.2742], ["H", 0.6667, 0.1667, 0.2742], ["H", 0.8333, 0.5, 0.2742], ["H", 0.0, 0.8333, 0.2742], ["H", 0.0, 0.3333, 0.2742], ["O", 0.3582, 0.182, 0.7851], ["O", 0.5787, 0.5268, 0.8624], ["Al", 0.7319, 0.4292, 0.7427], ["Al", 0.9061, 0.9346, 0.7684], ["O", 0.3497, 0.4363, 0.9093], ["Al", 0.8761, 0.2641, 0.8692], ["O", 0.4767, 0.5022, 0.9603], ["Zr", 0.7318, 0.5664, 0.8224], ["O", 0.4243, 0.0408, 0.8334], ["O", 0.3605, 0.2595, 0.8599], ["O", 0.5984, 0.7118, 0.9056], ["Zr", 0.1239, 0.3983, 0.8129], ["O", 0.0176, 0.1058, 0.7522], ["O", 0.8258, 0.1969, 0.6761], ["O", 0.7673, 0.9553, 0.7864], ["O", 0.0107, 0.4961, 0.9643], ["O", 0.0195, 0.0058, 0.6793], ["O", 0.3341, 0.1977, 0.6776], ["O", 0.7146, 0.0205, 0.9109], ["Zr", 0.4492, 0.3838, 0.7682], ["O", 0.7409, 0.0512, 0.7314], ["O", 0.2176, 0.9452, 0.9118], ["O", 0.5297, 0.2348, 0.9005], ["O", 0.0068, 0.5076, 0.6763], ["O", 0.4565, 0.9696, 0.8997], ["Al", 0.972, 0.3524, 0.6963], ["O", 0.8232, 0.3207, 0.9037], ["Al", 0.6004, 0.9301, 0.7599], ["Al", 0.0164, 0.0467, 0.884], ["Zr", 0.6376, 0.1515, 0.9275], ["O", 0.3016, 0.1634, 0.9606], ["O", 0.1094, 0.9964, 0.8578], ["O", 0.8413, 0.6862, 0.6791], ["Al", 0.3313, 0.8543, 0.8176], ["O", 0.8519, 0.7411, 0.853], ["O", 0.6142, 0.5058, 0.732], ["O", 0.6836, 0.8717, 0.8453], ["Zr", 0.0674, 0.6413, 0.7746], ["Zr", 0.5652, 0.8607, 0.882], ["O", 0.1464, 0.1409, 0.9141], ["O", 0.2244, 0.8635, 0.787], ["O", 0.9873, 0.9907, 0.9629], ["Zr", 0.2981, 0.8215, 0.9306], ["O", 0.6759, 0.1392, 0.7798], ["Al", 0.4908, 0.3433, 0.7], ["Al", 0.2682, 0.2956, 0.9373], ["O", 0.5865, 0.5942, 0.7982], ["O", 0.5154, 0.5056, 0.6778], ["Al", 0.4418, 0.6088, 0.9318], ["Zr", 0.6019, 0.2059, 0.8123], ["Al", 0.2051, 0.0108, 0.7744], ["Zr", 0.3262, 0.0671, 0.873], ["Zr", 0.1948, 0.6321, 0.8671], ["O", 0.1598, 0.7223, 0.7317], ["Zr", 0.8944, 0.2082, 0.7597], ["Zr", 0.4471, 0.6644, 0.8105], ["Al", 0.7598, 0.7168, 0.8901], ["O", 0.8171, 0.1339, 0.9612], ["Zr", 0.3334, 0.8212, 0.7041], ["O", 0.8461, 0.8162, 0.7358], ["Al", 0.8164, 0.9748, 0.9401], ["O", 0.5545, 0.2595, 0.7308], ["O", 0.4908, 0.9991, 0.6751], ["O", 0.6627, 0.4009, 0.7847], ["O", 0.1732, 0.8375, 0.6771], ["O", 0.0265, 0.4284, 0.8541], ["O", 0.1643, 0.8543, 0.9638], ["O", 0.6767, 0.8351, 0.9622], ["O", 0.3041, 0.5046, 0.8478], ["O", 0.4825, 0.9956, 0.9607], ["O", 0.0945, 0.6469, 0.9077], ["Al", 0.6292, 0.4017, 0.8812], ["O", 0.6607, 0.8292, 0.6763], ["O", 0.6341, 0.3186, 0.6765], ["O", 0.1515, 0.9807, 0.7342], ["O", 0.8995, 0.6036, 0.7447], ["O", 0.8818, 0.8989, 0.9072], ["O", 0.473, 0.8476, 0.7925], ["O", 0.732, 0.1559, 0.8419], ["O", 0.9993, 0.4263, 0.7808], ["O", 0.9442, 0.6598, 0.8091], ["O", 0.6936, 0.3276, 0.9596], ["O", 0.2171, 0.6311, 0.8097], ["O", 0.4749, 0.9614, 0.7344], ["O", 0.3557, 0.6926, 0.9035], ["Al", 0.1427, 0.0012, 0.9418], ["Zr", 0.8973, 0.5217, 0.9316], ["O", 0.1794, 0.8046, 0.8488], ["O", 0.3132, 0.4538, 0.788], ["O", 0.8247, 0.333, 0.7273], ["O", 0.0298, 0.9334, 0.7963], ["O", 0.0564, 0.3178, 0.7273], ["Zr", 0.6511, 0.7025, 0.7117], ["Al", 0.029, 0.8346, 0.8332], ["Al", 0.388, 0.4281, 0.8697], ["O", 0.6971, 0.3811, 0.8448], ["O", 0.4042, 0.7803, 0.8477], ["O", 0.3423, 0.678, 0.6766], ["O", 0.3392, 0.3211, 0.728], ["O", 0.7588, 0.5544, 0.9029], ["Al", 0.807, 0.0435, 0.8267], ["O", 0.8548, 0.6473, 0.9615], ["O", 0.1272, 0.3144, 0.6752], ["O", 0.1676, 0.3334, 0.9629], ["Zr", 0.0057, 0.7839, 0.7126], ["Zr", 0.6346, 0.144, 0.7089], ["Zr", 0.1376, 0.1781, 0.7112], ["O", 0.5469, 0.7523, 0.7417], ["O", 0.9361, 0.1343, 0.8654], ["O", 0.9658, 0.1956, 0.8069], ["O", 0.3496, 0.6778, 0.9608]]}, "structure_after_r2scan": {"lattice_angstrom": [[9.228, 5.328, 0.0], [-9.228, 5.328, 0.0], [0.0, 0.0, 42.931]], "sites_fractional": [["Si", 0.0009, 0.5034, 0.6383], ["Si", 0.1675, 0.8353, 0.6379], ["Si", 0.0029, 0.0023, 0.6404], ["Si", 0.1608, 0.3311, 0.6375], ["Si", 0.3342, 0.6674, 0.6383], ["Si", 0.3329, 0.1728, 0.639], ["Si", 0.5022, 0.5023, 0.639], ["Si", 0.6663, 0.8347, 0.6387], ["Si", 0.4984, 0.0009, 0.6365], ["Si", 0.6619, 0.3327, 0.6385], ["Si", 0.8338, 0.6697, 0.6399], ["Si", 0.8319, 0.1713, 0.6378], ["C", 0.1679, 0.6691, 0.6237], ["C", 0.3322, 0.0038, 0.6241], ["C", 0.1656, 0.167, 0.6237], ["C", 0.3327, 0.4995, 0.625], ["C", 0.5001, 0.8344, 0.6234], ["C", 0.4991, 0.3359, 0.6233], ["C", 0.6678, 0.6688, 0.6242], ["C", 0.8349, 0.0031, 0.6255], ["C", 0.6647, 0.1677, 0.6233], ["C", 0.8317, 0.5015, 0.6251], ["C", 0.0001, 0.8347, 0.6247], ["C", 0.9981, 0.336, 0.6227], ["Si", 0.1669, 0.6669, 0.5798], ["Si", 0.3328, 0.0009, 0.5798], ["Si", 0.1663, 0.1663, 0.5799], ["Si", 0.3333, 0.4997, 0.5802], ["Si", 0.5001, 0.8332, 0.5796], ["Si", 0.4996, 0.3338, 0.5798], ["Si", 0.667, 0.6666, 0.5801], ["Si", 0.8341, 0.0006, 0.5805], ["Si", 0.6664, 0.1669, 0.5795], ["Si", 0.8327, 0.5003, 0.5804], ["Si", 0.9998, 0.8335, 0.5802], ["Si", 0.9995, 0.3337, 0.5794], ["C", 0.1667, 0.5, 0.5652], ["C", 0.3333, 0.8333, 0.5652], ["C", 0.1667, 1.0, 0.5652], ["C", 0.3333, 0.3333, 0.5652], ["C", 0.5, 0.6667, 0.5652], ["C", 0.5, 0.1667, 0.5652], ["C", 0.6667, 0.5, 0.5652], ["C", 0.8333, 0.8333, 0.5652], ["C", 0.6667, 1.0, 0.5652], ["C", 0.8333, 0.3333, 0.5652], ["C", 0.0, 0.6667, 0.5652], ["C", 0.0, 0.1667, 0.5652], ["Si", 0.1667, 0.5, 0.521], ["Si", 0.3333, 0.8333, 0.521], ["Si", 0.1667, 1.0, 0.521], ["Si", 0.3333, 0.3333, 0.521], ["Si", 0.5, 0.6667, 0.521], ["Si", 0.5, 0.1667, 0.521], ["Si", 0.6667, 0.5, 0.521], ["Si", 0.8333, 0.8333, 0.521], ["Si", 0.6667, 1.0, 0.521], ["Si", 0.8333, 0.3333, 0.521], ["Si", 0.0, 0.6667, 0.521], ["Si", 0.0, 0.1667, 0.521], ["C", 0.1667, 0.6667, 0.5063], ["C", 0.3333, 0.0, 0.5063], ["C", 0.1667, 0.1667, 0.5063], ["C", 0.3333, 0.5, 0.5063], ["C", 0.5, 0.8333, 0.5063], ["C", 0.5, 0.3333, 0.5063], ["C", 0.6667, 0.6667, 0.5063], ["C", 0.8333, 0.0, 0.5063], ["C", 0.6667, 0.1667, 0.5063], ["C", 0.8333, 0.5, 0.5063], ["C", 0.0, 0.8333, 0.5063], ["C", 0.0, 0.3333, 0.5063], ["Si", 0.1667, 0.6667, 0.4624], ["Si", 0.3333, 0.0, 0.4624], ["Si", 0.1667, 0.1667, 0.4624], ["Si", 0.3333, 0.5, 0.4624], ["Si", 0.5, 0.8333, 0.4624], ["Si", 0.5, 0.3333, 0.4624], ["Si", 0.6667, 0.6667, 0.4624], ["Si", 0.8333, 0.0, 0.4624], ["Si", 0.6667, 0.1667, 0.4624], ["Si", 0.8333, 0.5, 0.4624], ["Si", 0.0, 0.8333, 0.4624], ["Si", 0.0, 0.3333, 0.4624], ["C", 1.0, 0.5, 0.4479], ["C", 0.1667, 0.8333, 0.4479], ["C", 0.0, 0.0, 0.4479], ["C", 0.1667, 0.3333, 0.4479], ["C", 0.3333, 0.6667, 0.4479], ["C", 0.3333, 0.1667, 0.4479], ["C", 0.5, 0.5, 0.4479], ["C", 0.6667, 0.8333, 0.4479], ["C", 0.5, 1.0, 0.4479], ["C", 0.6667, 0.3333, 0.4479], ["C", 0.8333, 0.6667, 0.4479], ["C", 0.8333, 0.1667, 0.4479], ["Si", 1.0, 0.5, 0.4037], ["Si", 0.1667, 0.8333, 0.4037], ["Si", 0.0, 0.0, 0.4037], ["Si", 0.1667, 0.3333, 0.4037], ["Si", 0.3333, 0.6667, 0.4037], ["Si", 0.3333, 0.1667, 0.4037], ["Si", 0.5, 0.5, 0.4037], ["Si", 0.6667, 0.8333, 0.4037], ["Si", 0.5, 1.0, 0.4037], ["Si", 0.6667, 0.3333, 0.4037], ["Si", 0.8333, 0.6667, 0.4037], ["Si", 0.8333, 0.1667, 0.4037], ["C", 0.1667, 0.6667, 0.389], ["C", 0.3333, 0.0, 0.389], ["C", 0.1667, 0.1667, 0.389], ["C", 0.3333, 0.5, 0.389], ["C", 0.5, 0.8333, 0.389], ["C", 0.5, 0.3333, 0.389], ["C", 0.6667, 0.6667, 0.389], ["C", 0.8333, 0.0, 0.389], ["C", 0.6667, 0.1667, 0.389], ["C", 0.8333, 0.5, 0.389], ["C", 0.0, 0.8333, 0.389], ["C", 0.0, 0.3333, 0.389], ["H", 0.1667, 0.6667, 0.3641], ["H", 0.3333, 0.0, 0.3641], ["H", 0.1667, 0.1667, 0.3641], ["H", 0.3333, 0.5, 0.3641], ["H", 0.5, 0.8333, 0.3641], ["H", 0.5, 0.3333, 0.3641], ["H", 0.6667, 0.6667, 0.3641], ["H", 0.8333, 0.0, 0.3641], ["H", 0.6667, 0.1667, 0.3641], ["H", 0.8333, 0.5, 0.3641], ["H", 0.0, 0.8333, 0.3641], ["H", 0.0, 0.3333, 0.3641], ["Si", 0.0029, 0.4963, 0.0016], ["Si", 0.1648, 0.8336, 0.0018], ["Si", 0.9969, 0.9967, 0.0017], ["Si", 0.1652, 0.3319, 0.0001], ["Si", 0.3366, 0.6657, 0.9996], ["Si", 0.3301, 0.1663, 0.9998], ["Si", 0.4979, 0.5002, 0.9982], ["Si", 0.6686, 0.8306, 0.9996], ["Si", 0.4978, 0.9973, 0.9998], ["Si", 0.6724, 0.3311, 0.998], ["Si", 0.8367, 0.6605, 0.9986], ["Si", 0.832, 0.1602, 0.9991], ["C", 0.1698, 0.6676, 0.0143], ["C", 0.3335, 0.001, 0.0145], ["C", 0.1652, 0.1646, 0.0151], ["C", 0.3329, 0.499, 0.0147], ["C", 0.5015, 0.8326, 0.0141], ["C", 0.502, 0.3327, 0.0117], ["C", 0.668, 0.6629, 0.0131], ["C", 0.8324, 0.997, 0.0153], ["C", 0.6659, 0.1633, 0.0136], ["C", 0.8342, 0.4958, 0.0148], ["C", 0.9977, 0.8303, 0.0151], ["C", 0.9979, 0.3278, 0.0148], ["Si", 0.1676, 0.6669, 0.0586], ["Si", 0.3336, 0.0007, 0.0587], ["Si", 0.1663, 0.1663, 0.0588], ["Si", 0.3334, 0.5002, 0.0584], ["Si", 0.5004, 0.8332, 0.0583], ["Si", 0.5006, 0.3334, 0.0576], ["Si", 0.6669, 0.6657, 0.0578], ["Si", 0.8331, 0.9996, 0.0589], ["Si", 0.6667, 0.1662, 0.0581], ["Si", 0.8328, 0.4989, 0.0585], ["Si", 0.9989, 0.8324, 0.0589], ["Si", 0.9992, 0.3316, 0.0586], ["C", 0.1667, 0.5, 0.0732], ["C", 0.3333, 0.8333, 0.0732], ["C", 0.1667, 1.0, 0.0732], ["C", 0.3333, 0.3333, 0.0732], ["C", 0.5, 0.6667, 0.0732], ["C", 0.5, 0.1667, 0.0732], ["C", 0.6667, 0.5, 0.0732], ["C", 0.8333, 0.8333, 0.0732], ["C", 0.6667, 1.0, 0.0732], ["C", 0.8333, 0.3333, 0.0732], ["C", 0.0, 0.6667, 0.0732], ["C", 0.0, 0.1667, 0.0732], ["Si", 0.1667, 0.5, 0.1173], ["Si", 0.3333, 0.8333, 0.1173], ["Si", 0.1667, 1.0, 0.1173], ["Si", 0.3333, 0.3333, 0.1173], ["Si", 0.5, 0.6667, 0.1173], ["Si", 0.5, 0.1667, 0.1173], ["Si", 0.6667, 0.5, 0.1173], ["Si", 0.8333, 0.8333, 0.1173], ["Si", 0.6667, 1.0, 0.1173], ["Si", 0.8333, 0.3333, 0.1173], ["Si", 0.0, 0.6667, 0.1173], ["Si", 0.0, 0.1667, 0.1173], ["C", 0.1667, 0.6667, 0.132], ["C", 0.3333, 0.0, 0.132], ["C", 0.1667, 0.1667, 0.132], ["C", 0.3333, 0.5, 0.132], ["C", 0.5, 0.8333, 0.132], ["C", 0.5, 0.3333, 0.132], ["C", 0.6667, 0.6667, 0.132], ["C", 0.8333, 0.0, 0.132], ["C", 0.6667, 0.1667, 0.132], ["C", 0.8333, 0.5, 0.132], ["C", 0.0, 0.8333, 0.132], ["C", 0.0, 0.3333, 0.132], ["Si", 0.1667, 0.6667, 0.176], ["Si", 0.3333, 0.0, 0.176], ["Si", 0.1667, 0.1667, 0.176], ["Si", 0.3333, 0.5, 0.176], ["Si", 0.5, 0.8333, 0.176], ["Si", 0.5, 0.3333, 0.176], ["Si", 0.6667, 0.6667, 0.176], ["Si", 0.8333, 0.0, 0.176], ["Si", 0.6667, 0.1667, 0.176], ["Si", 0.8333, 0.5, 0.176], ["Si", 0.0, 0.8333, 0.176], ["Si", 0.0, 0.3333, 0.176], ["C", 1.0, 0.5, 0.1905], ["C", 0.1667, 0.8333, 0.1905], ["C", 0.0, 0.0, 0.1905], ["C", 0.1667, 0.3333, 0.1905], ["C", 0.3333, 0.6667, 0.1905], ["C", 0.3333, 0.1667, 0.1905], ["C", 0.5, 0.5, 0.1905], ["C", 0.6667, 0.8333, 0.1905], ["C", 0.5, 1.0, 0.1905], ["C", 0.6667, 0.3333, 0.1905], ["C", 0.8333, 0.6667, 0.1905], ["C", 0.8333, 0.1667, 0.1905], ["Si", 1.0, 0.5, 0.2346], ["Si", 0.1667, 0.8333, 0.2346], ["Si", 0.0, 0.0, 0.2346], ["Si", 0.1667, 0.3333, 0.2346], ["Si", 0.3333, 0.6667, 0.2346], ["Si", 0.3333, 0.1667, 0.2346], ["Si", 0.5, 0.5, 0.2346], ["Si", 0.6667, 0.8333, 0.2346], ["Si", 0.5, 1.0, 0.2346], ["Si", 0.6667, 0.3333, 0.2346], ["Si", 0.8333, 0.6667, 0.2346], ["Si", 0.8333, 0.1667, 0.2346], ["C", 0.1667, 0.6667, 0.2493], ["C", 0.3333, 0.0, 0.2493], ["C", 0.1667, 0.1667, 0.2493], ["C", 0.3333, 0.5, 0.2493], ["C", 0.5, 0.8333, 0.2493], ["C", 0.5, 0.3333, 0.2493], ["C", 0.6667, 0.6667, 0.2493], ["C", 0.8333, 0.0, 0.2493], ["C", 0.6667, 0.1667, 0.2493], ["C", 0.8333, 0.5, 0.2493], ["C", 0.0, 0.8333, 0.2493], ["C", 0.0, 0.3333, 0.2493], ["H", 0.1667, 0.6667, 0.2742], ["H", 0.3333, 0.0, 0.2742], ["H", 0.1667, 0.1667, 0.2742], ["H", 0.3333, 0.5, 0.2742], ["H", 0.5, 0.8333, 0.2742], ["H", 0.5, 0.3333, 0.2742], ["H", 0.6667, 0.6667, 0.2742], ["H", 0.8333, 0.0, 0.2742], ["H", 0.6667, 0.1667, 0.2742], ["H", 0.8333, 0.5, 0.2742], ["H", 0.0, 0.8333, 0.2742], ["H", 0.0, 0.3333, 0.2742], ["O", 0.3581, 0.1753, 0.7843], ["O", 0.5818, 0.516, 0.8621], ["Al", 0.7347, 0.4231, 0.7426], ["Al", 0.9098, 0.9277, 0.7681], ["O", 0.3528, 0.4331, 0.9092], ["Al", 0.8811, 0.2621, 0.8693], ["O", 0.4777, 0.5001, 0.9603], ["Zr", 0.7355, 0.5607, 0.8222], ["O", 0.4292, 0.0371, 0.8329], ["O", 0.3537, 0.251, 0.8593], ["O", 0.602, 0.7069, 0.905], ["Zr", 0.1299, 0.393, 0.813], ["O", 0.0207, 0.0979, 0.7514], ["O", 0.8277, 0.1945, 0.676], ["O", 0.7731, 0.9513, 0.7863], ["O", 0.0143, 0.495, 0.9641], ["O", 0.0209, 0.0053, 0.6787], ["O", 0.336, 0.195, 0.6773], ["O", 0.7195, 0.0198, 0.9107], ["Zr", 0.4519, 0.3763, 0.7677], ["O", 0.7461, 0.0462, 0.731], ["O", 0.223, 0.9459, 0.9117], ["O", 0.5328, 0.2318, 0.8998], ["O", 0.0068, 0.5036, 0.6762], ["O", 0.4609, 0.9665, 0.8993], ["Al", 0.9764, 0.3489, 0.6959], ["O", 0.8229, 0.3198, 0.9029], ["Al", 0.6058, 0.9257, 0.7598], ["Al", 0.021, 0.0439, 0.8839], ["Zr", 0.6398, 0.1485, 0.9278], ["O", 0.3034, 0.1622, 0.9607], ["O", 0.1104, 0.9892, 0.8577], ["O", 0.8427, 0.6837, 0.6788], ["Al", 0.3369, 0.8502, 0.8174], ["O", 0.8552, 0.7351, 0.8528], ["O", 0.6185, 0.5005, 0.7314], ["O", 0.6931, 0.8717, 0.846], ["Zr", 0.0725, 0.6354, 0.7746], ["Zr", 0.5697, 0.8579, 0.8818], ["O", 0.1487, 0.1391, 0.9141], ["O", 0.2298, 0.8577, 0.7866], ["O", 0.9896, 0.99, 0.9626], ["Zr", 0.3024, 0.8205, 0.9307], ["O", 0.6819, 0.1339, 0.7794], ["Al", 0.494, 0.3395, 0.6997], ["Al", 0.2703, 0.2938, 0.9375], ["O", 0.5909, 0.5888, 0.798], ["O", 0.5176, 0.5022, 0.6776], ["Al", 0.4447, 0.6064, 0.9316], ["Zr", 0.6095, 0.2008, 0.8123], ["Al", 0.2081, 0.0033, 0.7738], ["Zr", 0.3294, 0.0639, 0.8724], ["Zr", 0.1998, 0.6286, 0.867], ["O", 0.1622, 0.7135, 0.7313], ["Zr", 0.8996, 0.202, 0.7596], ["Zr", 0.4497, 0.6573, 0.8095], ["Al", 0.7654, 0.7158, 0.89], ["O", 0.8187, 0.1332, 0.961], ["Zr", 0.3356, 0.8201, 0.7039], ["O", 0.8497, 0.8095, 0.7354], ["Al", 0.8198, 0.9742, 0.9402], ["O", 0.5562, 0.2537, 0.7307], ["O", 0.4923, 0.9975, 0.6751], ["O", 0.6657, 0.3931, 0.7845], ["O", 0.174, 0.8338, 0.6769], ["O", 0.0329, 0.4247, 0.8542], ["O", 0.1666, 0.8525, 0.9635], ["O", 0.6784, 0.8341, 0.9618], ["O", 0.3117, 0.5024, 0.8475], ["O", 0.4847, 0.9948, 0.9606], ["O", 0.0998, 0.6453, 0.9075], ["Al", 0.6407, 0.3988, 0.8813], ["O", 0.6616, 0.8254, 0.6764], ["O", 0.6359, 0.3158, 0.6765], ["O", 0.1553, 0.9712, 0.7336], ["O", 0.9027, 0.596, 0.7446], ["O", 0.8852, 0.8966, 0.9071], ["O", 0.478, 0.8435, 0.7924], ["O", 0.7399, 0.1534, 0.8414], ["O", 0.0063, 0.4207, 0.7805], ["O", 0.9476, 0.6545, 0.8087], ["O", 0.695, 0.3254, 0.9594], ["O", 0.2218, 0.626, 0.8094], ["O", 0.4803, 0.9572, 0.7344], ["O", 0.3613, 0.6908, 0.9036], ["Al", 0.1462, 0.0002, 0.9418], ["Zr", 0.9022, 0.5216, 0.9319], ["O", 0.1837, 0.7996, 0.8481], ["O", 0.3168, 0.4477, 0.7874], ["O", 0.8277, 0.3275, 0.7274], ["O", 0.0342, 0.9268, 0.7959], ["O", 0.058, 0.3106, 0.7268], ["Zr", 0.6541, 0.6979, 0.7111], ["Al", 0.0321, 0.8283, 0.833], ["Al", 0.3919, 0.4226, 0.8696], ["O", 0.7039, 0.3768, 0.8444], ["O", 0.409, 0.7753, 0.8473], ["O", 0.3423, 0.6766, 0.6765], ["O", 0.3427, 0.3176, 0.7276], ["O", 0.7662, 0.5546, 0.9026], ["Al", 0.815, 0.0405, 0.8268], ["O", 0.8568, 0.6461, 0.9612], ["O", 0.1286, 0.3123, 0.675], ["O", 0.1682, 0.331, 0.9627], ["Zr", 0.007, 0.7747, 0.7125], ["Zr", 0.6391, 0.1398, 0.709], ["Zr", 0.1406, 0.174, 0.7104], ["O", 0.5533, 0.7468, 0.7423], ["O", 0.9434, 0.1342, 0.8656], ["O", 0.9726, 0.1899, 0.8066], ["O", 0.351, 0.6764, 0.9606]]}, "definitions": "The barrier for holes is the channel's valence edge less the insulator's, and that for electrons is the insulator's conduction edge less the channel's. By our own rule, the glass's valence edge passes over one filled level for every 20 anions, which in oxides usually puts it 0.2 to 0.7 eV under the highest, and with nitrogen can put it further. Its conduction edge passes over up to as many empty levels that are spread over fewer than ten atoms.", "run_times": ["r²SCAN and HSE06 on the channel's crystal (8 atoms): 8 s on 16 vCPUs (Intel Xeon).", "melt, quench and vibrations of the glass with PET-MAD, 6 runs (110 atoms): 1,083 to 4,447 s each on 4 vCPUs (AMD EPYC, Intel Xeon).", "r²SCAN relaxation of the glass in the DFT code, 6 runs (110 atoms): 102 to 348 s each on 16 vCPUs (AMD EPYC, Intel Xeon).", "levels of the glass in the DFT code, once with HSE06 and twice with dielectric-dependent PBE0, 6 runs (110 atoms): 188 to 1,112 s each on 16 vCPUs (AMD EPYC, Intel Xeon).", "melt and quench of the insulator on the channel with PET-MAD, 10 runs (279 atoms): 1,060 to 5,962 s each on 16 vCPUs (AMD EPYC, Intel Xeon).", "r²SCAN relaxation of the stack in the DFT code, 10 runs (375 atoms): 129 to 354 s each on 16 vCPUs (AMD EPYC, Intel Xeon)."]}